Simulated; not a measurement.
{"material": "Al₀.₇₅Ga₀.₂₅As₀.₇₅Sb₀.₂₅/Ge on Ge(110)", "family": "junctions between semiconductors of different families", "design": {"substrate": "Ge", "face": "110", "first": "Al0.75Ga0.25As0.75Sb0.25", "second": "Ge"}, "junction": "Al₀.₇₅Ga₀.₂₅As₀.₇₅Sb₀.₂₅/Ge on Ge(110)", "substrate": "Ge", "face": "110", "method": "VASP. Each layer is strained to the substrate's lattice and relaxed in r²SCAN+rVV10. Its band edges are HSE06's, plus the shift that spin–orbit coupling gives the valence edge in r²SCAN. A superlattice of the two, relaxed in r²SCAN, lines them up. An alloy's conduction edge is the centre of its lowest unfolded valley. Its valence edge comes from the centre of its cell's three top levels, split again by the standard three-band formula, with its parents' calculated splitting under this strain and the cell's own strength of spin–orbit coupling.", "check_against_measurements": {"summary": "Against 14 measured junctions between families, the barrier for holes missed by 0.38 eV on average and by up to 0.75. Ten have germanium or its tin alloy as one side, six of them from one laboratory, and all ten steps came out too large in size. Only two join a III–V to a II–VI, and both came out about 0.2 eV too small. The other two, with silicon and copper chloride, came out 0.6 eV too small, and silicon-rich layers were left out of these rules after that was seen. Ten were measured on (001), where the offset depends on the interface's make-up, and all were calculated on (110). Barriers for electrons missed by 0.34 on average, their changes were no better than predicting none, and the gaps weren't scored.", "properties": {"barrier for holes": {"bar": "missed, with values 0.38 eV off on average against a bar of 0.34, though its error in a change is 0.17 where predicting no change has 0.49", "least_change_taken_as_resolved": "0.65 eV"}}, "failed": {"barrier for electrons": "an error in a change of 0.34 eV, against a bar of 0.17 and 0.33 for predicting no change"}}, "limits": "The atoms are at rest and the interfaces abrupt. Each layer is taken as coherent and uniform, whether or not it could be grown so. This method's gaps are mostly too small, by up to about 0.3 eV in cubic III–V compounds, 0.5 in cubic II–VI ones and 0.9 in ZnO, so it can close a narrow gap that is really open. Real interfaces between families mix and dope each other, which is left out. Against the centre of the top levels in cells of 256 atoms, in r²SCAN without spin–orbit coupling, an alloy's valence edge was mostly within 0.04 eV, but up to 0.12 too low in alloys of very unlike anions, whose highest, partly localised level lay up to 0.18 above it. The small cell also mixes the valleys, so the conduction edge can lie 0.3 eV above the cell's lowest level, and is then uncertain by about 0.1.", "definition": "A barrier is the step in energy that a carrier meets in passing from the first layer into the second, as the mean of the superlattice's two interfaces. For electrons it is the second layer's conduction edge less the first's, and for holes the first layer's valence edge less the second's.", "barriers_eV": {"HSE06": {"electrons": 0.069, "holes": -0.634}, "HSE06 with spin–orbit coupling": {"electrons": 0.069, "holes": -0.628}}, "alignment_as_calculated": "of type II, with electrons in the first layer and holes in the second, whose edges lie 0.65 eV apart (within the method's error of touching), though its smaller barrier is near enough to zero for the method's error to change the type", "first_layer": {"material": "Al0.75Ga0.25As0.75Sb0.25", "cell": "one special quasirandom structure of 32 atoms", "unstrained_a_by_Vegards_law_A": 5.784, "mean_strain_in_plane_percent": -2.32, "strain_along_growth_axis_percent": 1.59, "mean_tensile_stress_in_plane_GPa": -3.6, "mean_bond_lengths_A": {"Al–As": 2.445, "Al–Sb": 2.594, "Ga–As": 2.448, "Ga–Sb": 2.583}, "band_gap_eV": {"HSE06": 1.377, "HSE06 with spin–orbit coupling": 1.275}, "HSE06_valleys_above_conduction_edge_eV": {"X": [0.27, 0.28, 0.0], "Δ": [0.34, 0.36, 0.11], "L": [0.93, 0.91, 0.5, 0.5], "Γ": [0.66]}, "splitting_of_top_two_valence_bands_from_its_parents_under_this_strain_eV": 0.159, "small_cells_own_highest_level_above_the_valence_edge_eV": 0.113, "structure_before_relaxing": {"cell_A": [[7.99, 0.0, 0.0], [0.0, 11.3, 0.0], [0.0, 0.0, 8.296]], "symbols": ["Al", "As", "Al", "As", "Ga", "As", "Al", "As", "Al", "As", "Al", "As", "Ga", "Sb", "Ga", "As", "Al", "As", "Al", "As", "Ga", "Sb", "Al", "As", "Al", "As", "Al", "Sb", "Al", "Sb", "Al", "As"], "positions_A": [[0.0, 0.0, 1.037], [0.0, 1.412, 3.111], [1.998, 2.825, 3.111], [1.998, 4.238, 1.037], [0.0, 0.0, 5.185], [0.0, 1.412, 7.259], [1.998, 2.825, 7.259], [1.998, 4.238, 5.185], [0.0, 5.65, 1.037], [0.0, 7.062, 3.111], [1.998, 8.475, 3.111], [1.998, 9.888, 1.037], [0.0, 5.65, 5.185], [0.0, 7.062, 7.259], [1.998, 8.475, 7.259], [1.998, 9.888, 5.185], [3.995, 0.0, 1.037], [3.995, 1.412, 3.111], [5.993, 2.825, 3.111], [5.993, 4.238, 1.037], [3.995, 0.0, 5.185], [3.995, 1.412, 7.259], [5.993, 2.825, 7.259], [5.993, 4.238, 5.185], [3.995, 5.65, 1.037], [3.995, 7.062, 3.111], [5.993, 8.475, 3.111], [5.993, 9.888, 1.037], [3.995, 5.65, 5.185], [3.995, 7.062, 7.259], [5.993, 8.475, 7.259], [5.993, 9.888, 5.185]]}, "structure_after_relaxing": {"cell_A": [[7.99, 0.0, 0.0], [0.0, 11.3, 0.0], [0.0, 0.0, 8.31]], "symbols": ["Al", "As", "Al", "As", "Ga", "As", "Al", "As", "Al", "As", "Al", "As", "Ga", "Sb", "Ga", "As", "Al", "As", "Al", "As", "Ga", "Sb", "Al", "As", "Al", "As", "Al", "Sb", "Al", "Sb", "Al", "As"], "positions_A": [[0.094, 0.126, 1.048], [0.018, 1.423, 3.126], [1.988, 2.821, 3.133], [1.985, 4.189, 1.087], [0.017, 0.046, 5.164], [0.021, 1.422, 7.248], [1.907, 2.942, 7.254], [1.983, 4.184, 5.147], [0.001, 5.601, 1.162], [0.019, 7.021, 3.137], [1.981, 8.465, 3.128], [1.967, 9.886, 1.096], [0.02, 5.593, 5.093], [0.006, 7.02, 7.259], [1.996, 8.644, 7.271], [1.984, 9.892, 5.15], [3.89, 0.039, 1.162], [3.979, 1.44, 3.137], [6.005, 2.796, 3.123], [6.008, 4.185, 1.089], [3.985, -0.023, 5.085], [3.987, 1.413, 7.253], [6.094, 2.918, 7.268], [6.013, 4.19, 5.15], [3.997, 5.584, 1.147], [3.972, 7.02, 3.138], [6.004, 8.376, 3.209], [6.012, 9.886, 1.086], [3.98, 5.559, 5.094], [3.978, 7.012, 7.258], [5.983, 8.608, 7.141], [6.011, 9.92, 5.109]]}}, "second_layer": {"material": "Ge", "cell": "four atoms", "unstrained_a_by_Vegards_law_A": 5.65, "mean_strain_in_plane_percent": 0.0, "strain_along_growth_axis_percent": -0.0, "mean_tensile_stress_in_plane_GPa": -0.1, "mean_bond_lengths_A": {"Ge–Ge": 2.447}, "band_gap_eV": {"HSE06": 0.812, "HSE06 with spin–orbit coupling": 0.716}, "HSE06_valleys_above_conduction_edge_eV": {"L": [-0.0, -0.0, 0.0, 0.0], "Γ": [0.09], "Δ": [0.24, 0.24, 0.24], "X": [0.44, 0.44, 0.44]}, "r2SCAN_splitting_of_top_two_valence_bands_eV": 0.0, "structure_before_relaxing": {"cell_A": [[3.995, 0.0, 0.0], [0.0, 5.65, 0.0], [0.0, 0.0, 3.995]], "symbols": ["Ge", "Ge", "Ge", "Ge"], "positions_A": [[0.0, 0.0, 0.999], [0.0, 1.412, 2.996], [1.998, 2.825, 2.996], [1.998, 4.238, 0.999]]}, "structure_after_relaxing": {"cell_A": [[3.995, 0.0, 0.0], [0.0, 5.65, 0.0], [0.0, 0.0, 3.995]], "symbols": ["Ge", "Ge", "Ge", "Ge"], "positions_A": [[0.0, 0.0, 0.999], [0.0, 1.412, 2.996], [1.998, 2.825, 2.996], [1.998, 4.238, 0.999]]}}, "superlattice_before_relaxing": {"cell_A": [[7.99, 0.0, 0.0], [0.0, 11.3, 0.0], [0.0, 0.0, 32.6]], "symbols": ["Al", "As", "Al", "As", "Ga", "As", "Al", "As", "Al", "As", "Al", "As", "Ga", "Sb", "Ga", "As", "Al", "As", "Al", "As", "Ga", "Sb", "Al", "As", "Al", "As", "Al", "Sb", "Al", "Sb", "Al", "As", "Al", "As", "Al", "As", "Ga", "As", "Al", "As", "Al", "As", "Al", "As", "Ga", "Sb", "Ga", "As", "Al", "As", "Al", "As", "Ga", "Sb", "Al", "As", "Al", "As", "Al", "Sb", "Al", "Sb", "Al", "As", "Ge", "Ge", "Ge", "Ge", "Ge", "Ge", "Ge", "Ge", "Ge", "Ge", "Ge", "Ge", "Ge", "Ge", "Ge", "Ge", "Ge", "Ge", "Ge", "Ge", "Ge", "Ge", "Ge", "Ge", "Ge", "Ge", "Ge", "Ge", "Ge", "Ge", "Ge", "Ge", "Ge", "Ge", "Ge", "Ge", "Ge", "Ge", "Ge", "Ge", "Ge", "Ge", "Ge", "Ge", "Ge", "Ge", "Ge", "Ge", "Ge", "Ge", "Ge", "Ge", "Ge", "Ge", "Ge", "Ge", "Ge", "Ge", "Ge", "Ge", "Ge", "Ge", "Ge", "Ge"], "positions_A": [[0.094, 0.126, 1.048], [0.018, 1.423, 3.126], [1.988, 2.821, 3.133], [1.985, 4.189, 1.087], [0.017, 0.046, 5.164], [0.021, 1.422, 7.248], [1.907, 2.942, 7.254], [1.983, 4.184, 5.147], [0.001, 5.601, 1.162], [0.019, 7.021, 3.137], [1.981, 8.465, 3.128], [1.967, 9.886, 1.096], [0.02, 5.593, 5.093], [0.006, 7.02, 7.259], [1.996, 8.644, 7.271], [1.984, 9.892, 5.15], [3.89, 0.039, 1.162], [3.979, 1.44, 3.137], [6.005, 2.796, 3.123], [6.008, 4.185, 1.089], [3.985, 11.277, 5.085], [3.987, 1.413, 7.253], [6.094, 2.918, 7.268], [6.013, 4.19, 5.15], [3.997, 5.584, 1.147], [3.972, 7.02, 3.138], [6.004, 8.376, 3.209], [6.012, 9.886, 1.086], [3.98, 5.559, 5.094], [3.978, 7.012, 7.258], [5.983, 8.608, 7.141], [6.011, 9.92, 5.109], [0.094, 0.126, 9.358], [0.018, 1.423, 11.436], [1.988, 2.821, 11.443], [1.985, 4.189, 9.397], [0.017, 0.046, 13.474], [0.021, 1.422, 15.558], [1.907, 2.942, 15.564], [1.983, 4.184, 13.456], [0.001, 5.601, 9.471], [0.019, 7.021, 11.446], [1.981, 8.465, 11.437], [1.967, 9.886, 9.405], [0.02, 5.593, 13.403], [0.006, 7.02, 15.569], [1.996, 8.644, 15.581], [1.984, 9.892, 13.46], [3.89, 0.039, 9.472], [3.979, 1.44, 11.447], [6.005, 2.796, 11.432], [6.008, 4.185, 9.398], [3.985, 11.277, 13.394], [3.987, 1.413, 15.562], [6.094, 2.918, 15.578], [6.013, 4.19, 13.459], [3.997, 5.584, 9.457], [3.972, 7.02, 11.447], [6.004, 8.376, 11.518], [6.012, 9.886, 9.396], [3.98, 5.559, 13.403], [3.978, 7.012, 15.568], [5.983, 8.608, 15.45], [6.011, 9.92, 13.419], [7.99, 0.0, 17.618], [7.99, 1.412, 19.615], [1.998, 2.825, 19.615], [1.998, 4.238, 17.618], [7.99, 0.0, 21.613], [7.99, 1.412, 23.611], [1.998, 2.825, 23.611], [1.998, 4.238, 21.613], [7.99, 0.0, 25.608], [7.99, 1.412, 27.606], [1.998, 2.825, 27.606], [1.998, 4.238, 25.608], [7.99, 0.0, 29.603], [7.99, 1.412, 31.601], [1.998, 2.825, 31.601], [1.998, 4.238, 29.603], [7.99, 5.65, 17.618], [7.99, 7.062, 19.615], [1.998, 8.475, 19.615], [1.998, 9.888, 17.618], [7.99, 5.65, 21.613], [7.99, 7.062, 23.611], [1.998, 8.475, 23.611], [1.998, 9.888, 21.613], [7.99, 5.65, 25.608], [7.99, 7.062, 27.606], [1.998, 8.475, 27.606], [1.998, 9.888, 25.608], [7.99, 5.65, 29.603], [7.99, 7.062, 31.601], [1.998, 8.475, 31.601], [1.998, 9.888, 29.603], [3.995, 0.0, 17.618], [3.995, 1.412, 19.615], [5.993, 2.825, 19.615], [5.993, 4.238, 17.618], [3.995, 0.0, 21.613], [3.995, 1.412, 23.611], [5.993, 2.825, 23.611], [5.993, 4.238, 21.613], [3.995, 0.0, 25.608], [3.995, 1.412, 27.606], [5.993, 2.825, 27.606], [5.993, 4.238, 25.608], [3.995, 0.0, 29.603], [3.995, 1.412, 31.601], [5.993, 2.825, 31.601], [5.993, 4.238, 29.603], [3.995, 5.65, 17.618], [3.995, 7.062, 19.615], [5.993, 8.475, 19.615], [5.993, 9.888, 17.618], [3.995, 5.65, 21.613], [3.995, 7.062, 23.611], [5.993, 8.475, 23.611], [5.993, 9.888, 21.613], [3.995, 5.65, 25.608], [3.995, 7.062, 27.606], [5.993, 8.475, 27.606], [5.993, 9.888, 25.608], [3.995, 5.65, 29.603], [3.995, 7.062, 31.601], [5.993, 8.475, 31.601], [5.993, 9.888, 29.603]]}, "superlattice_after_relaxing": {"cell_A": [[7.99, 0.0, 0.0], [0.0, 11.3, 0.0], [0.0, 0.0, 32.6]], "symbols": ["Al", "As", "Al", "As", "Ga", "As", "Al", "As", "Al", "As", "Al", "As", "Ga", "Sb", "Ga", "As", "Al", "As", "Al", "As", "Ga", "Sb", "Al", "As", "Al", "As", "Al", "Sb", "Al", "Sb", "Al", "As", "Al", "As", "Al", "As", "Ga", "As", "Al", "As", "Al", "As", "Al", "As", "Ga", "Sb", "Ga", "As", "Al", "As", "Al", "As", "Ga", "Sb", "Al", "As", "Al", "As", "Al", "Sb", "Al", "Sb", "Al", "As", "Ge", "Ge", "Ge", "Ge", "Ge", "Ge", "Ge", "Ge", "Ge", "Ge", "Ge", "Ge", "Ge", "Ge", "Ge", "Ge", "Ge", "Ge", "Ge", "Ge", "Ge", "Ge", "Ge", "Ge", "Ge", "Ge", "Ge", "Ge", "Ge", "Ge", "Ge", "Ge", "Ge", "Ge", "Ge", "Ge", "Ge", "Ge", "Ge", "Ge", "Ge", "Ge", "Ge", "Ge", "Ge", "Ge", "Ge", "Ge", "Ge", "Ge", "Ge", "Ge", "Ge", "Ge", "Ge", "Ge", "Ge", "Ge", "Ge", "Ge", "Ge", "Ge", "Ge", "Ge"], "positions_A": [[0.107, 0.03, 1.084], [0.014, 1.346, 3.14], [1.991, 2.747, 3.106], [2.0, 4.183, 1.088], [0.015, -0.02, 5.173], [0.018, 1.348, 7.247], [1.906, 2.862, 7.23], [1.98, 4.105, 5.123], [-0.002, 5.601, 1.051], [0.017, 6.941, 3.102], [1.988, 8.377, 3.141], [1.999, 9.8, 1.116], [0.017, 5.518, 5.063], [0.002, 6.943, 7.234], [1.996, 8.561, 7.244], [1.979, 9.824, 5.139], [3.885, 0.035, 1.056], [3.979, 1.353, 3.1], [5.998, 2.724, 3.107], [5.99, 4.176, 1.107], [3.982, 11.204, 5.061], [3.986, 1.334, 7.232], [6.092, 2.838, 7.241], [6.013, 4.111, 5.131], [3.997, 5.613, 1.067], [3.974, 6.94, 3.139], [5.998, 8.297, 3.206], [5.99, 9.819, 1.079], [3.98, 5.471, 5.078], [3.979, 6.931, 7.237], [5.979, 8.533, 7.123], [6.011, 9.851, 5.096], [0.092, 0.042, 9.341], [0.017, 1.348, 11.407], [1.986, 2.748, 11.404], [1.984, 4.115, 9.363], [0.01, -0.058, 13.424], [-0.003, 1.338, 15.492], [1.889, 2.865, 15.537], [1.981, 4.102, 13.424], [-0.002, 5.521, 9.445], [0.02, 6.935, 11.426], [1.98, 8.378, 11.384], [1.966, 9.806, 9.368], [0.011, 5.512, 13.392], [-0.004, 7.019, 15.527], [2.0, 8.631, 15.545], [1.983, 9.803, 13.386], [3.888, -0.042, 9.45], [3.976, 1.363, 11.424], [6.002, 2.714, 11.375], [6.006, 4.11, 9.358], [3.987, 11.179, 13.362], [3.998, 1.353, 15.519], [6.101, 2.877, 15.512], [6.008, 4.109, 13.386], [3.996, 5.503, 9.433], [3.967, 6.934, 11.425], [6.001, 8.283, 11.504], [6.009, 9.802, 9.385], [3.983, 5.476, 13.383], [3.994, 7.006, 15.512], [5.984, 8.65, 15.542], [6.008, 9.817, 13.408], [7.989, 0.078, 17.641], [7.994, 1.514, 19.627], [1.998, 2.913, 19.64], [1.975, 4.239, 17.593], [7.993, 0.07, 21.611], [7.994, 1.495, 23.614], [2.0, 2.912, 23.632], [2.003, 4.326, 21.635], [7.991, 0.086, 25.62], [7.988, 1.484, 27.633], [1.999, 2.89, 27.635], [1.998, 4.315, 25.64], [7.991, 0.094, 29.651], [8.015, 1.463, 31.685], [1.999, 2.89, 31.574], [1.998, 4.334, 29.607], [7.992, 5.651, 17.76], [7.991, 7.155, 19.667], [1.992, 8.56, 19.606], [1.985, 9.954, 17.585], [7.993, 5.732, 21.651], [7.993, 7.144, 23.642], [1.999, 8.558, 23.637], [2.004, 9.96, 21.623], [7.993, 5.732, 25.638], [7.987, 7.15, 27.628], [1.998, 8.56, 27.65], [1.998, 9.972, 25.641], [7.998, 5.735, 29.616], [8.003, 7.054, 31.661], [1.998, 8.488, 31.61], [1.998, 9.98, 29.658], [4.0, 0.006, 17.758], [3.995, 1.511, 19.67], [5.995, 2.911, 19.634], [6.017, 4.238, 17.582], [3.997, 0.079, 21.647], [3.996, 1.497, 23.639], [5.994, 2.911, 23.636], [5.991, 4.325, 21.635], [3.997, 0.084, 25.632], [4.0, 1.485, 27.635], [5.994, 2.903, 27.654], [5.995, 4.317, 25.647], [3.996, 0.093, 29.644], [3.971, 1.463, 31.668], [5.992, 2.846, 31.621], [5.993, 4.326, 29.655], [3.996, 5.609, 17.721], [3.998, 7.148, 19.622], [6.002, 8.563, 19.619], [6.008, 9.952, 17.608], [3.997, 5.744, 21.632], [3.997, 7.145, 23.635], [5.995, 8.556, 23.627], [5.991, 9.962, 21.626], [3.996, 5.732, 25.632], [4.001, 7.15, 27.625], [5.995, 8.57, 27.612], [5.995, 9.975, 25.615], [3.989, 5.736, 29.616], [3.983, 7.053, 31.664], [5.993, 8.417, 31.49], [5.994, 9.975, 29.613]]}, "run_times": ["r²SCAN+rVV10 relaxation of a strained layer in VASP, 2 runs (4 to 32 atoms): 65 to 1,328 s each on 16 vCPUs (AMD EPYC, Intel Xeon).", "r²SCAN and HSE06 levels of a strained layer in VASP, 2 runs (4 to 32 atoms): 246 to 1,235 s each on 16 vCPUs (AMD EPYC, Intel Xeon).", "r²SCAN levels of a strained layer, without and with spin–orbit coupling, in VASP, 2 runs (4 to 32 atoms): 62 to 418 s each on 16 vCPUs (AMD EPYC, Intel Xeon).", "r²SCAN relaxation of the superlattice in VASP (128 atoms): 2,016 s on 60 vCPUs (AMD EPYC)."]}